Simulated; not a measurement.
{"film": "amorphous In–Ga–Zn oxide (In:Ga:Zn = 1:4:1)", "defect": "two H in an oxygen vacancy", "series": "Pairs of H in oxygen vacancies in amorphous In–Ga–Zn oxide (In:Ga:Zn = 1:4:1), from site to site", "method": "Plane-wave PAW DFT in our DFT code, at the one k-point (¼, ¼, ¼) and at the film's own fixed lattice. r²SCAN found the structures, with the middle of a smooth cutoff at 330 eV in the searches and then at 540 eV. HSE06, DD-PBE0 and HISS are single points at those structures, at 510 eV. DD-PBE0 has 1/ε∞ = 0.294 of exact exchange, by the film's calculated ε∞, and HISS is a double range-separated hybrid. An even number of electrons was relaxed without spin, and then tested for a lower magnetic state in r²SCAN, but in the hybrids only at saddles with a narrow gap. \"HSE06, relaxed\" is no single point, but has each structure converged again in HSE06. At each charge DFT relaxed starting structures about the site, and for a full shell that stayed there a learned potential proposed more. The lowest form at the site was taken, which needn't be the lowest in the cell. Where hops were searched, it then settled, step by step, into any lower minimum that it reaches with its electrons kept, either over less than 0.2 eV or, if that minimum is no hop away, by a way no higher than its lowest hop. Values are for the settled form unless they say otherwise. At charge 0 only forms with both H on metals were searched, and others may lie lower. At +2, which was searched less widely, the pair is H₂, or one H on metal with a hydroxyl near it. A formation energy has the Fermi level at the conduction edge, counts O from ½O₂ and H from ½H₂ at rest, and has Kumagai and Oba's correction for a charge's images. A level (q/q′) is the Fermi level at which those charges tie. Levels are counted from the same method's conduction edge in the perfect cell, with its atoms at rest, so a negative one is in the gap and a positive one in the band. That edge is at Γ, from a 2×2×2 mesh. Electrons that spread over more than a quarter of the atoms are the band's, and give no value. Atoms' shares and charges, lengths and harmonic wavenumbers are r²SCAN's. A free energy adds the ideal gas and three modes for each atom that comes or goes, and no other change in the film's vibrations or edges. To see whether the glass itself had relaxed, each full shell's form was undone, with any missing O put back in the best of up to 25 holes. A form one hop away wasn't, and may include such a gain. It's the end of one of the lowest few hops, and others may end lower. In, Ga and Zn count as bonded to O within 2.65, 2.35 and 2.5 Å, and to H within 2.45, 2.2 and 2.25. A bond to O is broken or made if it passes that by 0.15 Å on both sides. Coordinates are in Å from the O, the vacant site, the H or the middle of two H.", "film's_making": "The film is modelled by 8 cubic, periodic and stoichiometric cells of 174 atoms, with no surface and no hydrogen of their own. A learned potential cooled each from a melt, at 10 K/ps from 1,900 to 700 K, at no pressure. r²SCAN relaxed the cells to zero pressure, though a cube keeps a shear stress of about 1 GPa, and aged them: it put a vacancy (neutral, and +2) or a proton at each O, or a hydride beside each metal atom, relaxed, undid that and relaxed again, and kept any form that was over 0.04 eV lower with no O–O or metal–metal bond. A wider search can still find lower ones. A sputtered or ALD film isn't made so, and its structure may differ.", "known_errors": "At 34 sites r²SCAN's search was repeated with twice the effort and another seed. Of their 60 forms, 49 kept their energy within 0.05 eV. Seven came out lower, by up to 0.4 eV (about 30% of r²SCAN's gap), and four higher, by up to 0.75. Forms in five compositions were relaxed again in cells eight times as large, in r²SCAN at the lower cutoff and with no new search. Some bare vacancies then gave their electrons to the band, and fell by 0.4 to 1.5 eV (30% of r²SCAN's gap or more), so the small cell can hold forms that a film wouldn't. They were all three neutral ones whose filled level lay within 0.3 eV of the conduction edge, three of 13 from there to 0.7, and seven of nine at +1 within 0.6, but none of 13 deeper forms. With electrons kept at the defect, 39 levels moved by 0.05 eV (root mean square; 4% of that gap), and 81 formation energies by 0.06, but 20 others, in which more than five atoms move over 0.5 Å, by 0.18 (15%). At the same structures, 16 r²SCAN levels differed in VASP by 0.04 eV, and 40 formation energies by 0.07 (root mean squares; 3 and 5% of the gap). From each method's conduction edge, 29 levels lay on average 0.57 eV higher in r²SCAN than in the RPA with G₀W₀'s edge, and 0.40 higher in HSE06 (19 and 14% of G₀W₀'s gap). DD-PBE0's and HISS's differed from the RPA's by 2 and 5% of it (root mean squares), though their gaps are 17% wider.", "lab_check": "We found no measured thermodynamic level or formation energy of this defect in an amorphous film, so those and their trends with composition are unchecked. HSE06's gap of amorphous InGaZnO₄ is 21% under measured ones, and DD-PBE0's and HISS's are 8 to 9% over.", "cell": {"atoms": "In12 Ga48 Zn12 O102", "side_Å": 12.89, "film's_density_g/cm³": 5.53}, "site": "cell 7, site 161 (InGaZn2), an O that was chosen at random, apart from its cell's others", "that_O_in_the_perfect_film": {"its_metals_(and_how_many_O_each_has)": "Zn at 1.96 Å (4 O), Zn at 1.98 Å (5 O), Ga at 2.02 Å (6 O), In at 2.17 Å (6 O)", "Bader_charge_e": -1.29, "electron's_potential_energy_over_the_mean_at_O_eV": 0.05, "atoms_within_3.5_Å_xyz": "O 0.00 0.00 0.00; Zn 0.76 1.60 0.83; Zn -1.60 0.97 -0.66; Ga -0.80 -1.31 1.31; In 1.32 -1.45 -0.92; O 0.93 -2.13 1.14; O -2.46 -0.19 0.80; O -1.54 0.23 -2.50; O -1.75 -2.44 -0.06; O -0.33 3.02 0.00; O 0.81 1.27 2.69; O 3.03 -0.19 -1.03; O 1.27 1.96 -2.33; O -1.36 -0.46 3.04; O 2.54 2.23 0.32"}, "cell's_gap_eV": {"r²SCAN": 1.79, "HSE06": 2.99, "DD-PBE0": 4.14, "HISS": 3.94, "HSE06, relaxed": 3.04}, "calculated_static_permittivity_in_the_correction": 11.9, "charges": [{"charge": "+2", "starting_structures": "31", "hydrogen_is": "one H on metal and a hydroxyl", "hydrogen": [{"nearest_O_Å": 2.617, "its_metals": "Zn at 1.67 Å (3 O), Zn at 1.71 Å (3 O)", "other_H_Å": 3.052, "Bader_charge_e": -0.44}, {"nearest_O_Å": 0.968, "next_O_Å": 2.37, "between_those_O_Å": 2.83, "nearest_O's_metals": "Zn at 1.92 Å (3 O), Zn at 2.06 Å (4 O), Ga at 2.22 Å (6 O)", "other_H_Å": 3.052, "Bader_charge_e": 0.57}], "from_the_chosen_site_Å": 1.28, "film's_change": {"furthest_move": "O by 1.16 Å", "move_over_0.5_Å": "2 O, 1 Ga and 1 Zn", "bonds_broken": "1 In–O and 2 Ga–O", "bonds_made": "2 Ga–O and 1 Zn–O"}, "atoms_within_3.5_Å_xyz": "Zn 0.12 1.19 -0.44; H -0.44 -0.01 -1.46; H 0.44 0.01 1.46; O -0.06 0.83 1.44; O 0.49 -1.99 -0.03; Ga -1.31 -1.94 0.41; O 1.98 1.64 -0.71; Zn -2.03 0.54 -1.79; O -2.72 -0.59 -0.27; O -1.86 -1.07 2.06; O -0.81 2.70 -1.17; O 2.72 -0.84 1.16; In 0.96 -2.15 -2.06; Ga 3.08 0.98 0.61; O 2.62 -0.74 -2.08; Ga -1.39 0.37 3.16", "H's_wavenumbers_cm⁻¹": [3684, 1413, 1178, 938, 744, 713], "formation_energy_eV": {"r²SCAN": 3.51, "HSE06": 3.83, "DD-PBE0": 4.84, "HISS": 4.89}, "of_which_the_images'_correction_in_r²SCAN_eV": 0.37, "to_add_for_a_free_energy_eV": {"for its O, against 0.2 bar of O₂": {"100 °C": -0.4}, "for its H, against 0.05 bar of H₂": {"100 °C": 0.77}, "note": "Those two gases can't be in equilibrium together. In H₂, water sets a far lower potential for O, which wasn't calculated."}}, {"charge": "+1", "starting_structures": "2, of which 1 trapped their charge elsewhere in the film and 1 gave electrons to the conduction band", "no_form": "r²SCAN found none here, and the hybrids weren't tried."}, {"charge": "0", "starting_structures": "39", "hydrogen_is": "two H on metals", "hydrogen": [{"nearest_O_Å": 2.323, "its_metals": "In at 1.83 Å (5 O), Ga at 1.84 Å (4 O)", "other_H_Å": 2.414, "Bader_charge_e": -0.49}, {"nearest_O_Å": 2.63, "its_metals": "Zn at 1.72 Å (3 O), Zn at 1.73 Å (3 O), In at 2.36 Å (5 O)", "other_H_Å": 2.414, "Bader_charge_e": -0.48}], "from_the_chosen_site_Å": 1.78, "film's_change": {"furthest_move": "O by 1.51 Å", "move_over_0.5_Å": "2 O and 1 Ga", "bonds_broken": "2 In–O and 2 Ga–O", "bonds_made": "1 Ga–O"}, "H's_wavenumbers_cm⁻¹": [1616, 1316, 1119, 850, 749, 649], "formation_energy_eV": {"r²SCAN": 4.18, "HSE06": 4.03, "DD-PBE0": 4.07, "HISS": 4.26, "HSE06, relaxed": 4.01}, "to_add_for_a_free_energy_eV": {"for its O, against 0.2 bar of O₂": {"100 °C": -0.4}, "for its H, against 0.05 bar of H₂": {"100 °C": 0.62}, "note": "Those two gases can't be in equilibrium together. In H₂, water sets a far lower potential for O, which wasn't calculated."}}], "level_(+2/0)_from_the_conduction_edge_eV": {"r²SCAN": 0.34, "HSE06": 0.1, "DD-PBE0": -0.38, "HISS": -0.31}, "stable_charge_at_the_conduction_edge,_before_any_hop": {"r²SCAN": "+2", "HSE06": "+2", "DD-PBE0": "0", "HISS": "0"}, "those_methods_agree_on_it": false, "formation_energy_of_this_site's_vacancy_with_no_H,_before_any_settling_elsewhere,_by_charge_eV": {"+2": {"r²SCAN": 3.85, "HSE06": 4.17, "DD-PBE0": 5.26, "HISS": 5.44, "HSE06, relaxed": 4.22}, "0": {"r²SCAN": 4.0, "HSE06": 3.82, "DD-PBE0": 3.93, "HISS": 4.32, "HSE06, relaxed": 3.8}}, "energy_of_filling_it_from_H₂,_for_each_H,_with_electrons_at_the_conduction_edge_eV": {"from charge 0 to 0": {"r²SCAN": 0.09, "HSE06": 0.1, "DD-PBE0": 0.07, "HISS": -0.03, "HSE06, relaxed": 0.1}, "from charge +2 to 0": {"r²SCAN": 0.16, "HSE06": -0.07, "DD-PBE0": -0.59, "HISS": -0.59, "HSE06, relaxed": -0.1}}, "notes": ["At charge +2, relaxing in HSE06 led to another structure, with a move of 0.7 Å, so that has no value.", "At charge 0, the film doesn't go back once the defect is undone, but in r²SCAN stays 0.39 eV over where it began."], "note_on_the_runs": "A run of rough relaxations has up to four, with the time of all and the steps of the longest.", "run_times": ["rough r²SCAN relaxations of a search, in our DFT code, 26 runs (174 to 175 atoms): 62 to 782 s each on 8 vCPUs (AMD EPYC, Intel Xeon).", "relaxations with a learned potential, and not DFT, 2 runs (175 atoms): 3 to 7 s each on one shared H100.", "rough r²SCAN relaxations of a search, in our DFT code, 9 runs (174 to 175 atoms): 208 to 1,735 s each on 4 vCPUs (AMD EPYC, Intel Xeon).", "r²SCAN relaxation and single point, in our DFT code, 4 runs (174 to 175 atoms): 127 to 582 s each on 8 vCPUs (AMD EPYC, Intel Xeon).", "single points in HSE06, DD-PBE0, HISS, with the search for lower states, in our DFT code, 2 runs (175 atoms): 43 s each on one H100.", "HSE06 relaxation and single point, in our DFT code, 2 runs (175 atoms): 23 to 33 s each on one H100.", "r²SCAN force constants by finite differences, in our DFT code, 3 runs (174 to 175 atoms): 262 to 607 s each on 8 vCPUs (AMD EPYC, Intel Xeon).", "the molecule O₂ in each method, in our DFT code (2 atoms): 68 s on one H200.", "the molecule H₂ in each method, in our DFT code (2 atoms): 68 s on one H200.", "rough r²SCAN relaxations of a search, in our DFT code (174 atoms): 8 s on one H200.", "r²SCAN relaxation and single point, in our DFT code (174 atoms): 13 s on one H200.", "single points in HSE06, DD-PBE0, HISS, with the search for lower states, in our DFT code (174 atoms): 37 s on one H200.", "HSE06 relaxation and single point, in our DFT code (174 atoms): 23 s on one H200.", "single points in r²SCAN, HSE06, DD-PBE0, HISS, with the search for lower states, in our DFT code (174 atoms): 114 s on one H200.", "single points in HSE06, with the search for lower states, in our DFT code (174 atoms): 35 s on one H200."]}